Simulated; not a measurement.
{"formula": "InSiSe3", "space_group": "C2/m", "property": "band gap", "method": {"name": "HSE06, without phonons or spin–orbit coupling, but for the values that name the coupling", "program": "dft", "known_error": "In our tests on 150 semiconductors to which it gave 1 to 4 eV, HSE06 missed the measured gap by 0.3 eV on average, and was up to about 1 eV too narrow in ionic ones."}, "notes": ["HSE06's band edges were sought on its k-mesh, at points where the ground state's bands lie at or near their edges, and where its own levels pointed to a narrower gap. So a place that symmetry doesn't fix is usually taken from those bands, and is only rough.", "Coordinates of k are in the reciprocal axes of the conventional cell."], "values": {"band_gap_eV": 1.26, "gap_type": "indirect", "valence_top_at": "near k = (0, 0.15, 0)", "conduction_bottom_at": "near k = (0.54, 0, −0.2)", "least_direct_gap_eV": 1.68, "least_direct_gap_at": "near k = (0.39, 0, −0.28)", "band_gap_with_spin_orbit_eV": 1.25}, "structure": {"cell": {"a": 13.063, "b": 3.724, "c": 10.424, "beta": 91.78}, "sites": [["In", "4i", 0.0912, 0, 0.4362], ["Si", "4i", 0.403, 0, 0.2054], ["Se", "4i", 0.1432, 0, 0.9197], ["Se", "4i", 0.3118, 0, 0.3888], ["Se", "4i", 0.4239, 0, 0.7574]], "relaxed_in": "r²SCAN+rVV10", "starting_structure": "a calculated one from the Alexandria database"}, "ground_state": {"method": "r²SCAN+rVV10", "program": "dft", "energy_above_hull_meV_per_atom": 112, "band_gap_eV": 0.92, "magnetic_order": "none"}, "notes_on_the_results": {"notes": ["The gap with spin–orbit coupling is HSE06's, less the 0.01 eV that the coupling takes from the gap in r²SCAN on this structure.", "The remaining notes are on the crystal's structure and ground state.", "The crystal lies 112 meV per atom above another structure of this formula, one built by analogy with a form of InSiTe₃, in space group P-31m."]}, "run_times": {"this_property": ["HSE06 single point with band energies (10 atoms, 80 k-points, bands at 4 k-points): 42 s on 16 vCPUs (AMD EPYC).", "r²SCAN single point, 2 runs (10 atoms): 14 s (40 k-points) and 23 s (160 k-points) on 4 vCPUs (AMD EPYC).", "r²SCAN single point with band energies (10 atoms, 40 k-points, bands at 100 k-points): 13 s on 16 vCPUs (AMD EPYC).", "r²SCAN single point with band energies, 2 runs (10 atoms, 40 k-points): 21 s (bands at 54 k-points) and 25 s (bands at 50 k-points) on 4 vCPUs (AMD EPYC).", "r²SCAN+SOC single point with band energies (10 atoms, 40 k-points, with a search for the band edges over many further k-points): 25 s on 16 vCPUs (AMD EPYC).", "Together these used 27 vCPU-minutes.", "Of these, the runs added for a study of the band edges with spin–orbit coupling (methods run: r²SCAN, r²SCAN+SOC) used 16 vCPU-minutes.", "A calculation may also rest on runs that weren't added for it."]}}